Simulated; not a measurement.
{"formula": "MgWO4", "space_group": "P2/c", "property": "the elastic constants, and the bulk, shear and Young's moduli", "method": {"name": "small strains, starting from the crystal as relaxed in revTPSS", "program": "VASP 6.6.1", "run_in": "revTPSS", "as_run": ["VASP strained the relaxed crystal, in revTPSS."], "in_general": "The cell is strained slightly along each independent direction, its atoms are relaxed, and the elastic constants are read from the stresses, in the ground state's own method and magnetic order. The moduli are Hill's means for a dense polycrystal at 0 K. They say how a perfect crystal gives at first, and nothing of when it yields or breaks. Our DFT code, VASP or ABINIT gives the forces and stresses, and our own scripts fit the constants to them. Outside our DFT code they also relax the atoms, and they correct VASP's stress for its cutoff."}, "notes": ["VASP strained the relaxed crystal, in revTPSS."], "structure": {"cell": {"a": 4.71, "b": 5.7, "c": 4.936, "beta": 90.56}, "sites": [["Mg", "2e", 0, 0.1715, 0.25], ["W", "2f", 0.5, 0.6818, 0.25], ["O", "4g", 0.2424, 0.1224, 0.5998], ["O", "4g", 0.2841, 0.393, 0.0644]], "relaxed_in": "revTPSS", "starting_structure": "a measured one from the Crystallography Open Database"}, "values": {"bulk_modulus_in_GPa": 142, "shear_modulus_in_GPa": 65, "Young's_modulus_in_GPa": 170}, "notes_on_the_results": {"notes": ["Elastic constants in GPa (atoms relaxed under strains of about 1%, x along a and y in the plane of a and b): C₁₁ = 218, C₁₂ = 98.4, C₁₃ = 99.5, C₂₂ = 218, C₂₃ = 89.1, C₃₃ = 280, C₄₄ = 74.1, C₅₅ = 86.8, C₆₆ = 45.2, C₁₅ = 11.0, C₂₅ = −4.3, C₃₅ = 25.7, C₄₆ = −20.8.", "A polycrystal, by Hill's mean: bulk modulus 142 GPa, shear modulus 65.3 GPa, Young's modulus 170 GPa, Poisson's ratio 0.30."]}, "run_times": {"this_calculation": ["The learned potential PET-OMat, finite-difference Hessian to precondition DFT's relaxation, 9 runs (12 atoms): 9 to 11 s each on 4 vCPUs (AMD EPYC), summing to 89 s.", "VASP, revTPSS relaxation in a fixed cell for the elastic constants, 9 runs (12 atoms, 150 k-points): from 2.2 min (2 steps) to 6.6 min (5 steps) on 16 vCPUs, summing to 41 min.", "Together these used 11 vCPU-hours."]}}